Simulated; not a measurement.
{"formula": "LiTlBiCl5", "space_group": "C2/c", "property": "Bader charges", "method": {"name": "r²SCAN+rVV10, with Bader's analysis of the density", "program": "our DFT code", "known_error": "In our tests on over 100 crystals, our DFT code's and VASP's mean charges of an element differed by 0.01 e in the median, and by about 0.3 e at most, in perchlorates, where our DFT code's match a calculation with all the electrons."}, "notes": ["Sites are numbered by element in the order of the structure's list, and are given only where an element's atoms differ by 0.05 e or more.", "A Bader charge is not an oxidation state: in a salt it's usually smaller, and in an alloy it also counts how the atoms share the space.", "Our own script averages the atoms' charges, and gives any maximum of the density on a bond between two like atoms of a non-metal or metalloid to those atoms.", "The values leave out spin–orbit coupling.", "The remaining notes are on the crystal's structure and ground state.", "Without spin–orbit coupling, the gap in r²SCAN+rVV10 of a compound of Pb, Bi or Po can be far wider than the real one, as it is in PbTe and Bi₂Te₃.", "With spin–orbit coupling a gap in r²SCAN+rVV10 is usually too narrow, so it needn't be nearer the real one than the gap without."], "values": {"mean_charges_e": {"Li": 0.9, "Tl": 0.78, "Bi": 1.78, "Cl": -0.69}, "charges_of_unlike_sites_e": {"Cl1": -0.62, "Cl2": -0.71, "Cl3": -0.71}, "mean_basin_volumes_Å3": {"Li": 3.7, "Tl": 32.9, "Bi": 20.2, "Cl": 34.6}}, "structure": {"cell": {"a": 8.53, "b": 11.978, "c": 9.698, "beta": 110.66}, "sites": [["Li", "4e", 0, 0.3124, 0.25], ["Tl", "4e", 0, 0.6339, 0.25], ["Bi", "4a", 0, 0, 0], ["Cl", "4e", 0, 0.9007, 0.25], ["Cl", "8f", 0.1215, 0.201, 0.1176], ["Cl", "8f", 0.1821, 0.4262, 0.449]], "relaxed_in": "r²SCAN+rVV10", "starting_structure": "a calculated one from the Alexandria database"}, "ground_state": {"method": "r²SCAN+rVV10", "program": "our DFT code", "energy_above_hull_meV_per_atom": 51, "magnetic_order": "none"}, "run_times": {"this_property": ["Our DFT code, r²SCAN+rVV10 single point with Bader charges (16 atoms, 100 k-points): 21 s on 16 vCPUs (Intel Xeon)."]}}